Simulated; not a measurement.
{"formula": "Pd5Sn", "space_group": "C2/m", "property": "electric field gradients and quadrupole couplings", "method": {"name": "r²SCAN", "program": "our DFT code", "known_error": "In our tests on 74 crystals, 83 quadrupole couplings of various elements lay typically 10% from the measured ones, and within 25% four times in five, though small ones can be far off."}, "notes": ["The gradients are for atoms at rest. Vzz is the tensor's principal value of largest size. A coupling is the size of eQVzz/h, for the isotope's tabulated quadrupole moment Q (Stone, IAEA, INDC(NDS)-0833, 2021). A site's number counts its element's sites in the structure's order.", "Spin–orbit coupling is left out, which can move the gradients at and beside Sn. In our tests it moved some heavy elements' by next to nothing, and Bi's in Bi₂Se₃ by over half."], "caution": "Some of these results are doubtful; see the notes after them.", "structure": {"cell": {"a": 8.672, "b": 4.039, "c": 5.582, "beta": 106.62}, "sites": [["Pd", "2a", 0, 0, 0], ["Pd", "4i", 0.3327, 0, 0.1653], ["Pd", "4i", 0.3343, 0, 0.668], ["Sn", "2c", 0, 0, 0.5]], "relaxed_in": "r²SCAN", "starting_structure": "a calculated one from the Alexandria database"}, "values": {"sites": {"Pd1": {"Vzz_1e21_V_per_m2": 4.7, "asymmetry": 0.67, "Vzz_axis": "along c (towards a neighbouring Sn)", "isotope": "105Pd", "quadrupole_coupling_size_MHz": 75.1, "highest_NQR_line_MHz": 21.0}, "Pd2": {"Vzz_1e21_V_per_m2": -2.94, "asymmetry": 0.16, "Vzz_axis": "at 52° to its shortest bond (to Pd)", "isotope": "105Pd", "quadrupole_coupling_size_MHz": 46.9, "highest_NQR_line_MHz": 14.0}, "Pd3": {"Vzz_1e21_V_per_m2": 3.54, "asymmetry": 0.78, "Vzz_axis": "at 35° to its shortest bond (to Pd)", "isotope": "105Pd", "quadrupole_coupling_size_MHz": 56.5, "highest_NQR_line_MHz": 15.5}, "Sn": {"Vzz_1e21_V_per_m2": -2.15, "asymmetry": 0.15}}}, "ground_state": {"method": "r²SCAN", "program": "our DFT code", "energy_above_hull_meV_per_atom": 0, "magnetic_order": "none"}, "notes_on_the_results": {"notes": ["By Löwdin's projections, Pd1's d orbitals hold 9.37 electrons, and dxy + dx²−y² − (dxz + dyz)/2 − dz² is +0.04, with z along the axis of Vzz; Pd2's d orbitals hold 9.36 electrons, and dxy + dx²−y² − (dxz + dyz)/2 − dz² is −0.03, with z along the axis of Vzz; Pd3's d orbitals hold 9.38 electrons, and dxy + dx²−y² − (dxz + dyz)/2 − dz² is +0.04, with z along the axis of Vzz. These counts move charge from anions to cations, so they compare only between sites with like neighbours, and to about 0.03 electron. A positive imbalance makes Vzz more positive, but uneven p orbitals, which aren't counted, often outweigh it.", "The gradient at Pd1, Pd2 and Pd3 is what is left of large parts that cancel. In our repeats of gradients over 0.3 × 10²¹ V/m² that passed our other checks, our DFT code's and VASP's sizes differed by over a quarter at 3 of 36 sites of Pd and 12 of 55 of Pt.", "At Sn, a coarser mesh of k-points may change the gradient by up to a quarter, or by 0.04 × 10²¹ V/m² where it is small."]}, "run_times": {"this_property": ["Our DFT code, r²SCAN single point with electric field gradients, 2 runs (6 atoms): 12 s (2,160 k-points) and 34 s (4,320 k-points) on 16 vCPUs (AMD EPYC).", "Our DFT code, r²SCAN single point (6 atoms, 972 k-points): 28 s on 4 vCPUs (AMD EPYC).", "Together these used 14 vCPU-minutes."]}}